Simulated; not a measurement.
{"formula": "C10H13O11Pr", "space_group": "P-1", "property": "band gap", "method": {"name": "HSE06, without phonons or spin–orbit coupling", "program": "our DFT code", "known_error": "In our tests on crystals other than halides to which it gave 4 to 6 eV, HSE06 missed 14 measured band gaps by 0.4 eV on average, nearly always too narrow, and 28 edges of absorption by as much, either way."}, "notes": ["Real 4f levels can lie within the gap, and absorb light below it.", "Coordinates of k are in the reciprocal axes of the conventional cell.", "The remaining notes are on the crystal's structure and ground state.", "Pr is calculated as trivalent, with its 4f electrons held in the core, so their moment and levels are left out. Its PAW file is pslibrary's, regenerated with an added f projector that was set by agreement with VASP.", "Pr's filled 4f level can really lie above the anions' bands, and narrow the gap greatly. Pr₂O₃'s measured optical gap is 3.9 eV (quoted by Boust et al., arXiv:2110.00400), while in our test HSE06 gave 5.3 with Pr's 4f shell frozen."], "values": {"band_gap_eV": 4.3, "gap_type": "indirect, but nearly direct", "valence_top_at": "Γ", "conduction_bottom_at": "zone-boundary point k = (0, 0.5, 0)", "least_direct_gap_eV": 4.32, "least_direct_gap_at": "zone-boundary point k = (0, 0.5, 0)"}, "structure": {"cell": {"a": 8.915, "b": 8.886, "c": 9.7, "alpha": 73.31, "beta": 68.99, "gamma": 68.52}, "sites": [["Pr", "2i", 0.2239, 0.0392, 0.0319], ["H", "2i", 0.0424, 0.8833, 0.3457], ["H", "2i", 0.0601, 0.3693, 0.2705], ["H", "2i", 0.0506, 0.4673, 0.8], ["H", "2i", 0.0709, 0.5838, 0.3631], ["H", "2i", 0.0947, 0.0331, 0.7342], ["H", "2i", 0.1102, 0.5864, 0.5077], ["H", "2i", 0.2509, 0.1333, 0.4961], ["H", "2i", 0.2811, 0.5249, 0.0952], ["H", "2i", 0.2762, 0.7121, 0.2732], ["H", "2i", 0.2892, 0.4763, 0.9273], ["H", "2i", 0.2996, 0.5936, 0.7053], ["H", "2i", 0.4535, 0.7528, 0.1969], ["H", "2i", 0.4211, 0.6609, 0.4351], ["C", "2i", 0.1108, 0.7087, 0.9832], ["C", "2i", 0.2769, 0.5756, 0.9794], ["C", "2i", 0.3288, 0.1952, 0.714], ["C", "2i", 0.3476, 0.195, 0.4523], ["C", "2i", 0.3621, 0.1718, 0.2002], ["C", "2i", 0.4038, 0.2348, 0.5504], ["C", "2i", 0.3978, 0.6531, 0.6632], ["C", "2i", 0.4165, 0.2299, 0.2985], ["C", "2i", 0.4588, 0.6886, 0.7603], ["C", "2i", 0.4672, 0.6913, 0.5095], ["O", "2i", -0.0025, 1.0171, 0.7218], ["O", "2i", 0.016, 0.3285, 0.0066], ["O", "2i", 0.0198, 0.523, 0.7076], ["O", "2i", 0.1046, 0.854, 0.9791], ["O", "2i", 0.1183, 0.6398, 0.4032], ["O", "2i", 0.2072, 0.1922, 0.2258], ["O", "2i", 0.2331, 0.1034, 0.7636], ["O", "2i", 0.339, 0.7785, 0.1893], ["O", "2i", 0.3596, 0.2492, 0.8055], ["O", "2i", 0.413, 0.644, 0.9107], ["O", "2i", 0.4693, 0.0958, 0.0971]], "relaxed_in": "r²SCAN+rVV10", "starting_structure": "a measured one from the Crystallography Open Database"}, "ground_state": {"method": "r²SCAN+rVV10", "program": "our DFT code", "energy_above_hull_meV_per_atom": 122, "band_gap_eV": 3.48, "magnetic_order_without_4f_moments": "none"}, "run_times": {"this_property": ["Our DFT code, HSE06 single point with band energies (70 atoms, 12 k-points, bands at 6 k-points): 6.0 min on 32 vCPUs (AMD EPYC)."]}}